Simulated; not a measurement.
{"series": "The ions of MO2(OMe), in the gas", "what_changes": "the central atom, M", "about": "These values are gathered from the members' own records, and the series may have further members that aren't given here. A pair of members is compared in the methods that have both. The methods disagree on it if two put it in opposite orders, each by more than any stated margin, and it's otherwise too close to tell if one is within that margin. Signs are counted likewise. A percentage is null where the mean size is within the margin. Agreement between methods doesn't show that they're right.", "quantities": [{"quantity": "the vertical ionisation energy, in eV", "methods_and_checks": ["Single points in PySCF, in a triple-zeta basis with diffuse functions (quadruple zeta for CCSD(T)), on ωB97X-D3(BJ) structures, with a shared spin–orbit shift and, unless the value is vertical, zero-point energy. A member may never have been made. The check that follows covers only the members that are marked as within it. On 24 measured vertical ionisation energies of transition metals' compounds (d⁰ and d¹⁰ halides and oxides, metallocenes and two carbonyls), ωB97M-V is off by a mean of 0.22 eV (2.3%), which passes the limit of 5% that was set beforehand, as do its trends."], "members": [{"member": "MoO2(OMe)", "ωB97M-V": 9.01, "PBE0-D3(BJ)": 8.95, "r²SCAN-D4": 8.76, "B2GP-PLYP-D3(BJ)": 8.54, "CCSD(T)": 8.78}, {"member": "WO2(OMe)", "ωB97M-V": 9.42, "PBE0-D3(BJ)": 9.37, "r²SCAN-D4": 9.3, "B2GP-PLYP-D3(BJ)": 9.1, "CCSD(T)": 9.22}, {"member": "ReO2(OMe)", "note": "In the reference determinant of B2GP-PLYP-D3(BJ), ReO2(OMe)⁺ at the neutral's structure is a mixture of spins (⟨S²⟩ is 0.93, against 0.75 for a pure doublet), which makes B2GP-PLYP-D3(BJ) less sure.", "ωB97M-V": 9.37, "PBE0-D3(BJ)": 9.15, "r²SCAN-D4": 8.97, "B2GP-PLYP-D3(BJ)": 9.33, "CCSD(T)": 9.18}], "agreement": {"margin": 0.05, "all methods": {"on_each_member's_sign": {"agree": 3, "disagree": 0}, "on_each_pair's_order": {"agree": 2, "disagree": 1}}, "PBE0-D3(BJ) against ωB97M-V": {"on_each_member's_sign": {"agree": 3, "disagree": 0}, "on_each_pair's_order": {"agree": 2, "disagree": 0, "too_close_to_tell": 1}, "mean_difference": -0.11, "mean_absolute_difference_as_percent_of_the_mean_size": 1.2, "mean_absolute_difference_in_changes_between_members_as_percent_of_their_mean_size": 41.5}, "r²SCAN-D4 against ωB97M-V": {"on_each_member's_sign": {"agree": 3, "disagree": 0}, "on_each_pair's_order": {"agree": 2, "disagree": 0, "too_close_to_tell": 1}, "mean_difference": -0.257, "mean_absolute_difference_as_percent_of_the_mean_size": 2.8, "mean_absolute_difference_in_changes_between_members_as_percent_of_their_mean_size": 68.3}, "B2GP-PLYP-D3(BJ) against ωB97M-V": {"on_each_member's_sign": {"agree": 3, "disagree": 0}, "on_each_pair's_order": {"agree": 2, "disagree": 0, "too_close_to_tell": 1}, "mean_difference": -0.277, "mean_absolute_difference_as_percent_of_the_mean_size": 3.0, "mean_absolute_difference_in_changes_between_members_as_percent_of_their_mean_size": 104.9}, "CCSD(T) against ωB97M-V": {"on_each_member's_sign": {"agree": 3, "disagree": 0}, "on_each_pair's_order": {"agree": 2, "disagree": 0, "too_close_to_tell": 1}, "mean_difference": -0.207, "mean_absolute_difference_as_percent_of_the_mean_size": 2.2, "mean_absolute_difference_in_changes_between_members_as_percent_of_their_mean_size": 9.8}}}, {"quantity": "the adiabatic ionisation energy, in eV", "methods_and_checks": ["Single points in PySCF, in a triple-zeta basis with diffuse functions (quadruple zeta for CCSD(T)), on ωB97X-D3(BJ) structures, with a shared spin–orbit shift and, unless the value is vertical, zero-point energy. A member may never have been made. Each ion has the lowest form that any start reached. Other isomers weren't searched for, and may lie lower. The check that follows covers only the members that are marked as within it. On 23 measured adiabatic ionisation energies of transition metals' compounds (small oxides, carbonyls, Cp compounds and three monofluorides), ωB97M-V is off by a mean of 0.22 eV (2.9%), which passes the limit of 5% that was set beforehand, as do its trends."], "members": [{"member": "MoO2(OMe)", "ωB97M-V": 8.7, "PBE0-D3(BJ)": 8.6, "r²SCAN-D4": 8.47, "B2GP-PLYP-D3(BJ)": 8.3, "CCSD(T)": 8.53}, {"member": "WO2(OMe)", "ωB97M-V": 8.85, "PBE0-D3(BJ)": 8.72, "r²SCAN-D4": 8.64, "B2GP-PLYP-D3(BJ)": 8.5, "CCSD(T)": 8.67}, {"member": "ReO2(OMe)", "ωB97M-V": 9.16, "PBE0-D3(BJ)": 8.94, "r²SCAN-D4": 8.77, "B2GP-PLYP-D3(BJ)": 8.89, "CCSD(T)": 9.03}], "agreement": {"margin": 0.05, "all methods": {"on_each_member's_sign": {"agree": 3, "disagree": 0}, "on_each_pair's_order": {"agree": 3, "disagree": 0}}, "PBE0-D3(BJ) against ωB97M-V": {"on_each_member's_sign": {"agree": 3, "disagree": 0}, "on_each_pair's_order": {"agree": 3, "disagree": 0}, "mean_difference": -0.15, "mean_absolute_difference_as_percent_of_the_mean_size": 1.7, "mean_absolute_difference_in_changes_between_members_as_percent_of_their_mean_size": 26.1}, "r²SCAN-D4 against ωB97M-V": {"on_each_member's_sign": {"agree": 3, "disagree": 0}, "on_each_pair's_order": {"agree": 3, "disagree": 0}, "mean_difference": -0.277, "mean_absolute_difference_as_percent_of_the_mean_size": 3.1, "mean_absolute_difference_in_changes_between_members_as_percent_of_their_mean_size": 39.1}, "B2GP-PLYP-D3(BJ) against ωB97M-V": {"on_each_member's_sign": {"agree": 3, "disagree": 0}, "on_each_pair's_order": {"agree": 3, "disagree": 0}, "mean_difference": -0.34, "mean_absolute_difference_as_percent_of_the_mean_size": 3.8, "mean_absolute_difference_in_changes_between_members_as_percent_of_their_mean_size": 28.3}, "CCSD(T) against ωB97M-V": {"on_each_member's_sign": {"agree": 3, "disagree": 0}, "on_each_pair's_order": {"agree": 3, "disagree": 0}, "mean_difference": -0.16, "mean_absolute_difference_as_percent_of_the_mean_size": 1.8, "mean_absolute_difference_in_changes_between_members_as_percent_of_their_mean_size": 10.9}}}, {"quantity": "the adiabatic electron affinity, in eV", "methods_and_checks": ["Single points in PySCF, in a triple-zeta basis with diffuse functions (quadruple zeta for CCSD(T)), on ωB97X-D3(BJ) structures, with a shared spin–orbit shift and, unless the value is vertical, zero-point energy. A member may never have been made. Each ion has the lowest form that any start reached. Other isomers weren't searched for, and may lie lower. The check that follows covers only the members that are marked as within it. On 36 measured adiabatic electron affinities of transition metals' compounds (mostly oxides and carbonyls, with only two halides), ωB97M-V is off by a mean of 0.20 eV (9.8%), which passes the limit of 12% that was set beforehand, as do its trends."], "members": [{"member": "MoO2(OMe)", "ωB97M-V": 1.91, "PBE0-D3(BJ)": 1.68, "r²SCAN-D4": 1.58, "B2GP-PLYP-D3(BJ)": 1.7, "CCSD(T)": 1.87}, {"member": "WO2(OMe)", "ωB97M-V": 2.1, "PBE0-D3(BJ)": 1.92, "r²SCAN-D4": 1.84, "B2GP-PLYP-D3(BJ)": 1.98, "CCSD(T)": 2.1}, {"member": "ReO2(OMe)", "ωB97M-V": 1.71, "PBE0-D3(BJ)": 1.64, "r²SCAN-D4": 1.57, "B2GP-PLYP-D3(BJ)": 1.48, "CCSD(T)": 1.61}], "agreement": {"margin": 0.05, "all methods": {"on_each_member's_sign": {"agree": 3, "disagree": 0}, "on_each_pair's_order": {"agree": 2, "disagree": 0, "too_close_to_tell": 1}}, "PBE0-D3(BJ) against ωB97M-V": {"on_each_member's_sign": {"agree": 3, "disagree": 0}, "on_each_pair's_order": {"agree": 2, "disagree": 0, "too_close_to_tell": 1}, "mean_difference": -0.16, "mean_absolute_difference_as_percent_of_the_mean_size": 8.4, "mean_absolute_difference_in_changes_between_members_as_percent_of_their_mean_size": 41.0}, "r²SCAN-D4 against ωB97M-V": {"on_each_member's_sign": {"agree": 3, "disagree": 0}, "on_each_pair's_order": {"agree": 2, "disagree": 0, "too_close_to_tell": 1}, "mean_difference": -0.243, "mean_absolute_difference_as_percent_of_the_mean_size": 12.8, "mean_absolute_difference_in_changes_between_members_as_percent_of_their_mean_size": 48.7}, "B2GP-PLYP-D3(BJ) against ωB97M-V": {"on_each_member's_sign": {"agree": 3, "disagree": 0}, "on_each_pair's_order": {"agree": 3, "disagree": 0}, "mean_difference": -0.187, "mean_absolute_difference_as_percent_of_the_mean_size": 9.8, "mean_absolute_difference_in_changes_between_members_as_percent_of_their_mean_size": 28.2}, "CCSD(T) against ωB97M-V": {"on_each_member's_sign": {"agree": 3, "disagree": 0}, "on_each_pair's_order": {"agree": 3, "disagree": 0}, "mean_difference": -0.0467, "mean_absolute_difference_as_percent_of_the_mean_size": 2.4, "mean_absolute_difference_in_changes_between_members_as_percent_of_their_mean_size": 25.6}}}, {"quantity": "the peak of the total cross section for ionisation by electrons, in Å²", "methods_and_checks": ["The binary-encounter-Bethe (BEB) model, on PySCF's Hartree–Fock orbitals with its threshold moved to DFT's ionisation energy, or on G₀W₀'s levels from ωB97X-D3(BJ). Both have core potentials beyond Ne. On 1 measured peak cross section of a transition metal's compound, BEB on Hartree–Fock's levels is off by 0.30 Å² (2.0%), but that is too few to judge."], "members": [{"member": "MoO2(OMe)", "BEB on Hartree–Fock's levels": 10.4, "BEB on G₀W₀'s levels": 12.4}, {"member": "WO2(OMe)", "BEB on Hartree–Fock's levels": 10.4, "BEB on G₀W₀'s levels": 12.4}, {"member": "ReO2(OMe)", "BEB on Hartree–Fock's levels": 10.6, "BEB on G₀W₀'s levels": 12.5}], "agreement": {"BEB on G₀W₀'s levels against BEB on Hartree–Fock's levels": {"on_each_member's_sign": {"agree": 3, "disagree": 0}, "on_each_pair's_order": {"agree": 2, "disagree": 0, "too_close_to_tell": 1}, "mean_difference": 1.97, "mean_absolute_difference_as_percent_of_the_mean_size": 18.8, "mean_absolute_difference_in_changes_between_members_as_percent_of_their_mean_size": 50.0}}}, {"quantity": "the mean static electronic polarisability, in Å³", "methods_and_checks": ["ωB97M-V without its VV10 term, in PySCF, with all electrons in x2c-TZVPPall and diffuse functions. The polarisability is the electronic part alone, from the dipole in small static fields. The check that follows covers only the members that are marked as within it. On 16 measured polarisabilities (of hydrides, halides, three metallocenes and OsO4), ωB97M-V is off by a mean of 0.31 Å³ (3.6%), which passes the limit of 6% that was set beforehand, as do its trends."], "members": [{"member": "MoO2(OMe)", "ωB97M-V": 9.37}, {"member": "WO2(OMe)", "ωB97M-V": 9.3}, {"member": "ReO2(OMe)", "ωB97M-V": 9.3}]}]}